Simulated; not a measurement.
{"formula": "B2CS", "space_group": "I-42d", "property": "relaxed structure and formation energy", "method": {"name": "r²SCAN", "program": "dft", "known_error": "On compounds other than oxides and halides in our tests, it missed measured formation enthalpies by 0.06 eV per atom and volumes by 1.6% on average. Its competing phases and elements may have used any of our builds. Put on one zero, their energies agreed within 0.13 meV per atom in nine of ten, but about one magnetic run in fifty ended in another state."}, "notes": ["A learned potential took the relaxation's first steps, and DFT finished it. No distortion of lower symmetry was looked for, except any that an order of spins or orbitals brings, so the crystal may be unstable against one.", "The hull is built from a list of measured and predicted phases of these elements, in the same method. Most of those were relaxed by a learned potential and then loosely by DFT, which in a few left the potential's cell as it was.", "Our list of phases has no other structure of this formula, so none was compared.", "The gap in r²SCAN is typically 20 to 30% too narrow, by our tests."], "values": {"formation_energy_eV_per_atom": -0.226, "energy_above_hull_meV_per_atom": 75, "cohesive_energy_eV_per_atom": 5.96, "band_gap_eV": 1.62, "gap_is_direct": false, "least_direct_gap_eV": 1.63, "density_g_per_cm3": 3.09, "volume_Å3_per_atom": 8.82, "magnetic_order": "none", "dimensions_of_bonding": 3, "is_polar": false, "nearest_neighbours_Å": {"B–C": 1.65, "B–S": 1.96}, "neighbours": {"B": "2 C at 1.65 Å (124° apart) and 2 S at 1.96 Å", "C": "4 B at 1.65 Å", "S": "4 B at 1.96 Å"}, "lowest_mixture_of_other_formulas": [{"formula": "BS", "space_group": "C2/m", "share_of_atoms": 0.4, "formation_energy_eV_per_atom": -0.479, "structure_is_from": "our own calculations"}, {"formula": "B6S", "space_group": "Pmna", "share_of_atoms": 0.35, "formation_energy_eV_per_atom": -0.312, "structure_is_from": "our own calculations"}, {"formula": "C", "share_of_atoms": 0.25}], "energy_above_that_mixture_meV_per_atom": 75}, "structure": {"cell": {"a": 4.149, "c": 8.201}, "sites": [["B", "8d", 0.1853, 0.25, 0.125], ["C", "4a", 0, 0, 0], ["S", "4b", 0, 0, 0.5]], "relaxed_in": "r²SCAN", "before_relaxation": {"source": "a calculated one from the Alexandria database", "space_group": "I-42d", "cell": {"a": 4.155, "c": 8.218}, "sites": [["B", "8d", 0.1856, 0.25, 0.125], ["C", "4a", 0, 0, 0], ["S", "4b", 0, 0, 0.5]]}}, "notes_on_the_results": {"notes": ["Through its 2 C and 2 S, B shares corners with 12 B (B–C/S–B 103 to 117°).", "The formation energy is relative to α-rhombohedral B, graphite and orthorhombic S₈.", "No moments survive from a start with parallel spins.", "The band gap is indirect, from Γ to a point near k = (0, 0, 0.24). At their nearest, the two edges' k-points lie 0.18 Å⁻¹ apart. The least direct gap lies at Γ. Here k is in the reciprocal axes of the conventional cell."]}, "run_times": {"relaxation_and_ground_state": ["The learned potential PET-MAD, first guess at the structure, which DFT may not use (8 atoms): 13 s on 4 vCPUs (AMD EPYC).", "r²SCAN single point, 2 runs (8 atoms): 3 s (128 k-points, spin-polarised) and 8 s (600 k-points) on 4 vCPUs (AMD EPYC).", "r²SCAN relaxation (8 atoms, 128 k-points, 6 steps): 4 s on 4 vCPUs (Intel Xeon 6975P-C).", "r²SCAN single point with band energies, 2 runs (8 atoms, 128 k-points): 5 s (bands at 9 k-points) and 6 s (bands at 91 k-points) on 4 vCPUs (Intel Xeon 6975P-C).", "Together these used 2.6 vCPU-minutes."]}}